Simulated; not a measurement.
{"formula": "VSn2", "space_group": "Fddd", "property": "a calculation that gave no result", "of": {"calculation": "the phonons' Boltzmann equation", "settings": {"functional": "r2SCAN", "temperature": 300, "grain": 100}}, "method": {"name": "the phonons' Boltzmann equation, for the crystal as relaxed in r²SCAN", "program": "dft"}, "notes": ["The remaining notes are on the crystal's structure and ground state.", "r²SCAN puts grey tin, the reference for Sn, about 0.1 eV per atom too far below white tin, the metal (against the real difference in Mehl et al., arXiv:2010.07168). So a metal's formation energy can be about 0.1 eV too high for each Sn atom, as our fit to measured intermetallics also finds, with a wide scatter. That changes its energy above the hull only where elemental Sn is a competing phase.", "r²SCAN can give a metal moments that are too large, or that the real one lacks, and can choose the wrong order.", "r²SCAN's large moments on V made several metals' volumes over 5% too large in our tests."], "caution": "The crystal's structure or ground state is in some doubt; see the notes after the results.", "structure": {"origin_choice": 2, "cell": {"a": 5.513, "b": 9.616, "c": 18.751}, "sites": [["V", "16g", 0.125, 0.125, 0.2521], ["Sn", "16f", 0.125, 0.2904, 0.125], ["Sn", "16g", 0.125, 0.125, 0.5421]], "relaxed_in": "r²SCAN", "starting_structure": "a measured one from the Crystallography Open Database"}, "ground_state": {"method": "r²SCAN", "program": "dft", "energy_above_hull_meV_per_atom": 38, "magnetic_order": "antiferromagnetic"}, "notes_on_the_results": {"notes": ["The conductivity isn't settled, since in 1 of the first 2 pairs of displaced supercells the electrons settled with other magnetic moments than the crystal's at rest. The supercells have other k-points and another smearing than the ground state, which can change a metal's moments too.", "The remaining notes are on the crystal's structure and ground state.", "Learned potentials relaxed some other structures of this formula and put them higher, and DFT didn't calculate them, so one may still be lower.", "In its magnetic order, a distortion strains the crystal by up to 0.4% and shifts atoms by up to 0.06 Å, which is averaged out in the structure that is given."]}, "run_times": {"this_calculation": ["Drawing of randomly displaced supercells: 2 s on 4 vCPUs (AMD EPYC).", "r²SCAN single point, with its SCF unconverged, 4 runs (120 atoms, 2×2×2 k-mesh, spin-polarised): 27 to 97 min each on 32 vCPUs (AMD EPYC), summing to 4.2 h.", "r²SCAN single point, with its SCF unconverged, 2 runs (72 atoms, 18 k-points, spin-polarised): 57 to 59 min each on 16 vCPUs (AMD EPYC).", "r²SCAN single point, out of memory, 2 runs (120 atoms, 2×2×2 k-mesh, spin-polarised): 2 s each on 32 vCPUs (AMD EPYC).", "r²SCAN single point, 2 runs (72 atoms, 18 k-points, spin-polarised): 97 min to 1.8 h each on 32 vCPUs (Intel Xeon).", "Together these used 276 vCPU-hours."]}}